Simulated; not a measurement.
{"film": "amorphous In–Ga–Zn oxide (In:Ga:Zn = 1:1:4)", "defect": "one added H", "method": "Plane-wave PAW DFT in VASP 6.6.1, with the potentials In_d, Ga_d_GW, Zn, O and H, at 450 eV, in a periodic amorphous cell of about 72 metal atoms, made self-consistent at the one k-point (¼, ¼, ¼). Each run begins with a rough one in PBEsol, which in a charged cell gives a BRMIX warning, as it starts from neutral atoms. Every run is a single point at a structure that r²SCAN relaxed in our DFT code, in a cell that a learned potential had quenched. A defect's structure is a minimum from a search about one site. It needn't be the lowest there, nor its charge the stable one. The cell has one defect for about 100 O, and a uniform background cancels any charge. Its O are matched to the perfect film's by the least movement, which also names any vacant site, and a distance from the defect is from the nearest of that site and its H. r²SCAN and LAK are meta-GGAs, and HSE06 is a screened hybrid. A quadrupole coupling, as NMR sees it, is C_Q = eQV_zz/h, where V_zz is the largest principal value in size of the electric field gradient at the nucleus, with the atoms at rest and no spin. η is that tensor's asymmetry, from 0 to 1, and near 1 the sign of C_Q means little. Q is 2.85783 for ²H, −25.58 for ¹⁷O, 772 for ¹¹⁵In, 107 for ⁷¹Ga and 122 for ⁶⁷Zn, in mb (Pyykkö, Mol. Phys. 116, 1328, 2018), the last good to 8%. The cores are frozen, so their polarisation is left out. The atoms described are any H, any hydroxyl's O, the nearest metal to any H on metal and, where electrons are trapped, the nearby metal or pair of metals whose spheres gain most s electrons in r²SCAN. Beside an H, those must also match the metals that hold the electrons in our DFT code. If that leaves no O or no metal, the most changed one is added, which is that within 4 Å whose 1s level the defect moves most, up or down. In, Ga and Zn count as bonded to O within 2.65, 2.35 and 2.5 Å, and to H within 2.45, 2.2 and 2.25, and H to O within 1.3. Sites with no such form, which can be most of them, give no value. Two sites that lead to one form count once, and a quantity is over those that have it in all its methods.", "film's_making": "The film is modelled by 6 cubic, periodic and stoichiometric cells of 156 atoms, with no surface and no hydrogen of their own. A learned potential cooled each from a melt, at 10 K/ps from 1,900 to 700 K, at no pressure. 2 more of this film's cells were dropped for beginning to crystallise. r²SCAN relaxed the cells to zero pressure, though a cube keeps a shear stress of about 1 GPa, and aged them: it put a vacancy (neutral, and +2) or a proton at each O, or a hydride beside each metal atom, relaxed, undid that and relaxed again, and kept any form that was over 0.04 eV lower with no O–O or metal–metal bond. A wider search can still find lower ones. A sputtered or ALD film isn't made so, and its structure may differ.", "known_errors": "Against PySCF's r²SCAN with all electrons in 11 small molecules, the gradients at In, Ga and Zn were on average 10 to 12% too small with the usual potentials, and 2 to 4% with semicore ones, which free the next s and p shells. With either they were about 4% too small at O, and 3% too large at H. In four cells of amorphous InGaZnO₄, semicore potentials raised In's by 10%, Ga's by 9% and Zn's by 4%. No value here is corrected for that. In five defects' cells with the usual potentials, a cutoff of 600 eV or four k-points moved an element's in r²SCAN by under 1% on average. No larger cell was tried, and no second code has repeated a film.", "lab_check": "Against seven measured couplings of Zn, Ga and O in crystalline oxides and hydroxides, r²SCAN's median miss was 20%, which misses our bar of 15%, LAK's 20% and HSE06's 18%. r²SCAN's were 20 to 26% too small at three Ga, 43% at the one Zn, and up to 17% too large at three O. With semicore potentials, which we tried afterwards, its median miss was 18%. We found none at In or H, or in a film.", "summary_of": "Quadrupole couplings", "density_g/cm³": 5.7, "cells": 6, "the size of ²H's C_Q at a hydroxyl's H at charge +1, in MHz": {"values": 23, "how_many_of_those_are_of_a_form_that": {"leaves a lasting rearrangement of the film": 12, "lies over another that a wider search found at its site": 1}, "mean": {"r²SCAN": 0.225, "LAK": 0.224, "HSE06": 0.226}, "standard_deviation": {"r²SCAN": 0.036, "LAK": 0.037, "HSE06": 0.036}, "least": {"r²SCAN": 0.165, "LAK": 0.161, "HSE06": 0.165}, "most": {"r²SCAN": 0.297, "LAK": 0.297, "HSE06": 0.298}, "mean_by_the_atom's_neighbours,_or_for_a_hydroxyl's_H_by_its_O's": {"GaZn2 (4 values)": {"r²SCAN": 0.207, "LAK": 0.205, "HSE06": 0.207}, "InZn2 (6 values)": {"r²SCAN": 0.217, "LAK": 0.215, "HSE06": 0.218}, "Zn3 (5 values)": {"r²SCAN": 0.239, "LAK": 0.237, "HSE06": 0.24}}}, "the size of ²H's C_Q at a hydroxyl's H at charge −1 (with two electrons trapped on metals), in MHz": {"values": 26, "how_many_of_those_are_of_a_form_that": {"is shallow in r²SCAN, and may ionise in a larger cell": 16, "is of a sort that in HSE06 is almost never as stable as charge +1, except in Ga-rich films with no In": 26, "leaves a lasting rearrangement of the film": 13, "lies over another that a wider search found at its site": 4, "relaxes to another structure in HSE06": 2}, "mean": {"r²SCAN": 0.24, "LAK": 0.238, "HSE06": 0.241}, "standard_deviation": {"r²SCAN": 0.049, "LAK": 0.051, "HSE06": 0.05}, "least": {"r²SCAN": 0.143, "LAK": 0.138, "HSE06": 0.142}, "most": {"r²SCAN": 0.312, "LAK": 0.313, "HSE06": 0.314}, "mean_by_the_atom's_neighbours,_or_for_a_hydroxyl's_H_by_its_O's": {"GaZn2 (5 values)": {"r²SCAN": 0.235, "LAK": 0.234, "HSE06": 0.236}, "InZn (3 values)": {"r²SCAN": 0.248, "LAK": 0.247, "HSE06": 0.249}, "InZn2 (4 values)": {"r²SCAN": 0.23, "LAK": 0.228, "HSE06": 0.231}, "Zn3 (7 values)": {"r²SCAN": 0.222, "LAK": 0.221, "HSE06": 0.223}}}, "the size of ²H's C_Q at an H on metal at charge −1, in MHz": {"values": 24, "how_many_of_those_are_of_a_form_that": {"is of a sort that usually isn't the lowest at this charge": 24, "leaves a lasting rearrangement of the film": 7}, "mean": {"r²SCAN": 0.057, "LAK": 0.059, "HSE06": 0.059}, "standard_deviation": {"r²SCAN": 0.016, "LAK": 0.016, "HSE06": 0.016}, "least": {"r²SCAN": 0.03, "LAK": 0.031, "HSE06": 0.031}, "most": {"r²SCAN": 0.084, "LAK": 0.087, "HSE06": 0.084}, "mean_by_the_atom's_neighbours,_or_for_a_hydroxyl's_H_by_its_O's": {"InZn (4 values)": {"r²SCAN": 0.058, "LAK": 0.06, "HSE06": 0.06}, "Zn2 (9 values)": {"r²SCAN": 0.055, "LAK": 0.057, "HSE06": 0.057}}}, "the size of ¹¹⁵In's C_Q at a metal with a share of the trapped electrons at charge −1 (with two electrons trapped on metals), in MHz": {"values": 26, "how_many_of_those_are_of_a_form_that": {"is shallow in r²SCAN, and may ionise in a larger cell": 12, "is of a sort that in HSE06 is almost never as stable as charge +1, except in Ga-rich films with no In": 26, "leaves a lasting rearrangement of the film": 13, "lies over another that a wider search found at its site": 5, "relaxes to another structure in HSE06": 1}, "mean": {"r²SCAN": 297, "LAK": 306, "HSE06": 318}, "standard_deviation": {"r²SCAN": 96, "LAK": 94, "HSE06": 100}, "most": {"r²SCAN": 500, "LAK": 498, "HSE06": 525}, "mean_by_the_atom's_neighbours,_or_for_a_hydroxyl's_H_by_its_O's": {"3 O (12 values)": {"r²SCAN": 305, "LAK": 314, "HSE06": 326}, "4 O (10 values)": {"r²SCAN": 276, "LAK": 285, "HSE06": 296}, "5 O (3 values)": {"r²SCAN": 268, "LAK": 284, "HSE06": 292}}}, "the size of ¹¹⁵In's C_Q at the most changed metal within 4 Å at charge +1, in MHz": {"values": 5, "how_many_of_those_are_of_a_form_that": {"leaves a lasting rearrangement of the film": 5}, "mean": {"r²SCAN": 274, "LAK": 271, "HSE06": 287}, "standard_deviation": {"r²SCAN": 56, "LAK": 56, "HSE06": 58}, "least": {"r²SCAN": 218, "LAK": 216, "HSE06": 228}, "most": {"r²SCAN": 361, "LAK": 358, "HSE06": 379}}, "the size of ¹⁷O's C_Q at a hydroxyl's O at charge +1, in MHz": {"values": 23, "how_many_of_those_are_of_a_form_that": {"leaves a lasting rearrangement of the film": 12, "lies over another that a wider search found at its site": 1}, "mean": {"r²SCAN": 5.12, "LAK": 5.36, "HSE06": 5.18}, "standard_deviation": {"r²SCAN": 0.94, "LAK": 0.94, "HSE06": 0.94}, "least": {"r²SCAN": 3.76, "LAK": 3.75, "HSE06": 3.93}, "most": {"r²SCAN": 7.39, "LAK": 7.55, "HSE06": 7.51}, "mean_by_the_atom's_neighbours,_or_for_a_hydroxyl's_H_by_its_O's": {"GaZn2 (4 values)": {"r²SCAN": 5.01, "LAK": 5.2, "HSE06": 5.09}, "InZn2 (6 values)": {"r²SCAN": 4.62, "LAK": 4.91, "HSE06": 4.67}, "Zn3 (5 values)": {"r²SCAN": 5.3, "LAK": 5.59, "HSE06": 5.37}}}, "the size of ¹⁷O's C_Q at a hydroxyl's O at charge −1 (with two electrons trapped on metals), in MHz": {"values": 26, "how_many_of_those_are_of_a_form_that": {"is shallow in r²SCAN, and may ionise in a larger cell": 16, "is of a sort that in HSE06 is almost never as stable as charge +1, except in Ga-rich films with no In": 26, "leaves a lasting rearrangement of the film": 13, "lies over another that a wider search found at its site": 4, "relaxes to another structure in HSE06": 2}, "mean": {"r²SCAN": 5.31, "LAK": 5.54, "HSE06": 5.39}, "standard_deviation": {"r²SCAN": 1.24, "LAK": 1.25, "HSE06": 1.22}, "least": {"r²SCAN": 2.62, "LAK": 2.9, "HSE06": 2.72}, "most": {"r²SCAN": 7.74, "LAK": 8.04, "HSE06": 7.75}, "mean_by_the_atom's_neighbours,_or_for_a_hydroxyl's_H_by_its_O's": {"GaZn2 (5 values)": {"r²SCAN": 5.24, "LAK": 5.39, "HSE06": 5.36}, "InZn (3 values)": {"r²SCAN": 6.12, "LAK": 6.23, "HSE06": 6.19}, "InZn2 (4 values)": {"r²SCAN": 5.24, "LAK": 5.49, "HSE06": 5.35}, "Zn3 (7 values)": {"r²SCAN": 4.86, "LAK": 5.14, "HSE06": 4.93}}}, "the size of ¹⁷O's C_Q at the most changed O within 4 Å at charge −1, in MHz": {"values": 24, "how_many_of_those_are_of_a_form_that": {"is of a sort that usually isn't the lowest at this charge": 24, "leaves a lasting rearrangement of the film": 7}, "mean": {"r²SCAN": 3.38, "LAK": 3.2, "HSE06": 3.5}, "standard_deviation": {"r²SCAN": 1.09, "LAK": 1.02, "HSE06": 1.14}, "least": {"r²SCAN": 0.94, "LAK": 0.9, "HSE06": 0.96}, "most": {"r²SCAN": 4.9, "LAK": 4.57, "HSE06": 5.08}, "mean_by_the_atom's_neighbours,_or_for_a_hydroxyl's_H_by_its_O's": {"GaZn3 (3 values)": {"r²SCAN": 2.57, "LAK": 2.45, "HSE06": 2.66}, "InGaZn (3 values)": {"r²SCAN": 4.51, "LAK": 4.27, "HSE06": 4.66}, "InZn2 (3 values)": {"r²SCAN": 3.81, "LAK": 3.57, "HSE06": 3.96}, "InZn3 (5 values)": {"r²SCAN": 2.88, "LAK": 2.74, "HSE06": 2.95}}}, "the size of ⁶⁷Zn's C_Q at a metal with a share of the trapped electrons at charge −1 (with two electrons trapped on metals), in MHz": {"values": 15, "how_many_of_those_are_of_a_form_that": {"is shallow in r²SCAN, and may ionise in a larger cell": 10, "is of a sort that in HSE06 is almost never as stable as charge +1, except in Ga-rich films with no In": 15, "leaves a lasting rearrangement of the film": 9, "lies over another that a wider search found at its site": 2}, "mean": {"r²SCAN": 17.4, "LAK": 18.0, "HSE06": 18.4}, "standard_deviation": {"r²SCAN": 5.7, "LAK": 5.9, "HSE06": 6.0}, "least": {"r²SCAN": 11.3, "LAK": 11.5, "HSE06": 12.2}, "most": {"r²SCAN": 30.3, "LAK": 31.2, "HSE06": 31.9}}, "the size of ⁶⁷Zn's C_Q at the most changed metal within 4 Å at charge +1, in MHz": {"values": 14, "how_many_of_those_are_of_a_form_that": {"leaves a lasting rearrangement of the film": 6, "lies over another that a wider search found at its site": 1}, "mean": {"r²SCAN": 24.4, "LAK": 24.8, "HSE06": 25.0}, "standard_deviation": {"r²SCAN": 14.1, "LAK": 14.3, "HSE06": 14.2}, "least": {"r²SCAN": 7.1, "LAK": 7.3, "HSE06": 7.3}, "most": {"r²SCAN": 56.7, "LAK": 57.8, "HSE06": 57.3}}, "the size of ⁶⁷Zn's C_Q at the nearest metal to an H on metal at charge −1, in MHz": {"values": 17, "how_many_of_those_are_of_a_form_that": {"is of a sort that usually isn't the lowest at this charge": 17, "leaves a lasting rearrangement of the film": 4}, "mean": {"r²SCAN": 19.6, "LAK": 20.0, "HSE06": 20.3}, "standard_deviation": {"r²SCAN": 8.0, "LAK": 8.2, "HSE06": 8.2}, "least": {"r²SCAN": 5.6, "LAK": 5.9, "HSE06": 6.1}, "most": {"r²SCAN": 36.1, "LAK": 36.7, "HSE06": 36.7}, "mean_by_the_atom's_neighbours,_or_for_a_hydroxyl's_H_by_its_O's": {"3 O and 1 H (14 values)": {"r²SCAN": 19.8, "LAK": 20.2, "HSE06": 20.5}, "4 O and 1 H (3 values)": {"r²SCAN": 18.6, "LAK": 19.0, "HSE06": 19.1}}}, "the size of ⁷¹Ga's C_Q at a metal with a share of the trapped electrons at charge −1 (with two electrons trapped on metals), in MHz": {"values": 5, "how_many_of_those_are_of_a_form_that": {"is shallow in r²SCAN, and may ionise in a larger cell": 4, "is of a sort that in HSE06 is almost never as stable as charge +1, except in Ga-rich films with no In": 5, "leaves a lasting rearrangement of the film": 2, "lies over another that a wider search found at its site": 1, "relaxes to another structure in HSE06": 1}, "mean": {"r²SCAN": 22.5, "LAK": 23.5, "HSE06": 24.2}, "standard_deviation": {"r²SCAN": 10.0, "LAK": 10.0, "HSE06": 10.1}, "least": {"r²SCAN": 9.7, "LAK": 11.8, "HSE06": 11.8}, "most": {"r²SCAN": 35.9, "LAK": 37.0, "HSE06": 37.8}}, "the size of ⁷¹Ga's C_Q at the most changed metal within 4 Å at charge +1, in MHz": {"values": 4, "how_many_of_those_are_of_a_form_that": {"leaves a lasting rearrangement of the film": 1}, "mean": {"r²SCAN": 14.7, "LAK": 15.0, "HSE06": 15.4}, "standard_deviation": {"r²SCAN": 6.3, "LAK": 6.4, "HSE06": 6.5}, "least": {"r²SCAN": 7.6, "LAK": 7.7, "HSE06": 8.0}, "most": {"r²SCAN": 22.7, "LAK": 23.0, "HSE06": 23.7}}, "the size of ⁷¹Ga's C_Q at the nearest metal to an H on metal at charge −1, in MHz": {"values": 4, "how_many_of_those_are_of_a_form_that": {"leaves a lasting rearrangement of the film": 2, "is of a sort that usually isn't the lowest at this charge": 4}, "mean": {"r²SCAN": 23.8, "LAK": 23.9, "HSE06": 24.4}, "standard_deviation": {"r²SCAN": 3.8, "LAK": 3.7, "HSE06": 3.8}, "least": {"r²SCAN": 20.5, "LAK": 20.5, "HSE06": 20.9}, "most": {"r²SCAN": 29.0, "LAK": 28.9, "HSE06": 29.6}}}